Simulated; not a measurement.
{"formula": "Bi2O3", "space_group": "P2_1/c", "property": "relaxed structure and ground state", "method": {"name": "RPBE", "program": "dft", "in_general": "The crystal is relaxed with density functional theory in a plane-wave PAW code, using RPBE, a GGA functional, with spin. DFT starts from a learned potential's guess (PET-MAD or PET-OMat) where that lies near the starting structure, and from the starting structure too where the guess goes far. A few collinear magnetic orders are tried wherever a moment survives, and the relaxation keeps the starting symmetry unless such an order lowers it. All this is at 0 K, for perfectly ordered crystals, without zero-point energy, spin–orbit coupling, a Hubbard U or long-range dispersion forces.", "caveats": ["Spin–orbit coupling, which is left out, may narrow this gap. In our tests on 266 insulators with bismuth, pooled over methods from PBE and r²SCAN to hybrids and G₀W₀, it took 0.45 eV off the gap in the median, and up to 1.7."]}, "values": {"volume_Å3_per_atom": 18.85, "density_g_per_cm3": 8.21, "formation_energy_eV_per_atom": -1.065, "band_gap_eV": 2.56, "least_direct_gap_eV": 2.68, "magnetic_order": "none"}, "structure": {"cell": {"a": 5.979, "b": 8.878, "c": 7.727, "beta": 113.15}, "sites": [["Bi", "4e", 0.0258, 0.1696, 0.3611], ["Bi", "4e", 0.4549, 0.5302, 0.7214], ["O", "4e", 0.2342, 0.5264, 0.992], ["O", "4e", 0.2689, 0.5519, 0.372], ["O", "4e", 0.2716, 0.1855, 0.2067]], "relaxed_in": "RPBE", "starting_structure": "a measured one from the Crystallography Open Database", "before_relaxation": {"space_group": "P2_1/c", "cell": {"a": 5.844, "b": 8.157, "c": 7.503, "beta": 112.97}, "sites": [["Bi", "4e", 0.0227, 0.1837, 0.3615], ["Bi", "4e", 0.4599, 0.5426, 0.7238], ["O", "4e", 0.232, 0.5283, 0.9894], ["O", "4e", 0.2649, 0.5477, 0.3728], ["O", "4e", 0.2771, 0.1957, 0.2074]]}}, "measured": ["Measured at an unlisted temperature: a = 5.844 Å, b = 8.157 Å, c = 7.503 Å and β = 112.97° (Ivanov et al., Powder Diffraction 16, 227, 2001; COD 1526458). The relaxed volume is 14.5% larger. In the measured cell, the relaxed fractional coordinates put every atom within 0.12 Å of its measured place."], "notes_on_the_results": {"notes": ["Relaxed Bi₂O₃: space group P2_1/c, 20 atoms in the primitive cell, 18.85 Å³ per atom, 8.21 g/cm³", "Neighbours: Bi1 has 5 O (3 at 2.15 to 2.23 and 2 at 2.59 to 2.80 Å). Bi2 has 6 O (4 at 2.17 to 2.49 and 2 at 2.88 to 2.94 Å). O1 has 4 Bi at 2.15 to 2.88 Å. O2 has 3 Bi (1 at 2.17, 1 at 2.22 and 1 at 2.49 Å). O3 has 4 Bi (2 at 2.19 to 2.23 and 2 at 2.80 to 2.94 Å, the nearest two 110° apart). The shortest Bi–Bi distance is 3.61 Å.", "The strongest bonds, judged by their lengths, form layers, and the shortest contact between those is Bi–O at 2.80 Å.", "Formation energy: −1.065 eV per atom, from rhombohedral Bi (space group R-3m) and O₂ molecules.", "Magnetism: no moments survive from a start with parallel spins.", "Band gap (RPBE): 2.56 eV, indirect, from a point near k = (0.11, 0, 0.44) to Γ. The least direct gap is 2.68 eV, at a point near k = (0.33, 0, 0.2). Spin–orbit coupling, which is left out, may narrow this gap. In our tests on 266 insulators with bismuth, pooled over methods from PBE and r²SCAN to hybrids and G₀W₀, it took 0.45 eV off the gap in the median, and up to 1.7. Here k is in the reciprocal axes of the conventional cell."]}, "run_times": {"this_calculation": ["RPBE single point (20 atoms, 36 k-points, spin-polarised): 14 s on 4 vCPUs (AMD EPYC).", "RPBE relaxation, 2 runs (20 atoms): 11 s (120 k-points, 2 steps) and 27 s (36 k-points, 15 steps) on 16 vCPUs (AMD EPYC).", "RPBE relaxation (20 atoms, 24 k-points, 7 steps): 36 s on 4 vCPUs (AMD EPYC).", "RPBE single point with band energies (20 atoms, 24 k-points, bands at 77 k-points): 7 s on 16 vCPUs (AMD EPYC).", "RPBE single point with band energies, 2 runs (20 atoms, 24 k-points): 8 s (bands at 10 k-points) and 12 s (bands at 25 k-points) on 4 vCPUs (AMD EPYC).", "Together these used 17 vCPU-minutes."]}}